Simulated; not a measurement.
{"formula": "Mg4Rh5In", "space_group": "P4/mmm", "property": "Bader charges", "method": {"name": "r²SCAN, with Bader's analysis of the density", "program": "our DFT code", "known_error": "In our tests on over 100 crystals, our DFT code's and VASP's mean charges of an element differed by 0.01 e in the median, and by about 0.3 e at most, in perchlorates, where our DFT code's match a calculation with all the electrons."}, "notes": ["Sites are numbered by element in the order of the structure's list, and are given only where an element's atoms differ by 0.05 e or more.", "A Bader charge is not an oxidation state: in a salt it's usually smaller, and in an alloy it also counts how the atoms share the space.", "Our own script averages the atoms' charges, and gives any maximum of the density on a bond between two like atoms of a non-metal or metalloid to those atoms.", "Electrons between the atoms, as in an electride, count as an atom's unless the density has a maximum there."], "values": {"mean_charges_e": {"Mg": 1.59, "Rh": -1.4, "In": 0.65}, "charges_of_unlike_sites_e": {"Rh1": -1.58, "Rh2": -1.59, "Rh3": -1.11}, "mean_basin_volumes_Å3": {"Mg": 5.2, "Rh": 23.2, "In": 14.6}}, "structure": {"cell": {"a": 3.121, "c": 15.514}, "sites": [["Mg", "2g", 0, 0, 0.0985], ["Mg", "2g", 0, 0, 0.2951], ["Rh", "1c", 0.5, 0.5, 0], ["Rh", "2h", 0.5, 0.5, 0.1968], ["Rh", "2h", 0.5, 0.5, 0.3962], ["In", "1b", 0, 0, 0.5]], "relaxed_in": "r²SCAN", "starting_structure": "a calculated one, made by putting other elements into a structure from the Materials Project or the Crystallography Open Database and relaxing it with the learned potential PET-OMat"}, "ground_state": {"method": "r²SCAN", "program": "our DFT code", "energy_above_hull_meV_per_atom": 19, "magnetic_order": "none"}, "run_times": {"this_property": ["Our DFT code, r²SCAN single point with Bader charges (10 atoms, 576 k-points): 23 s on 4 vCPUs (AMD EPYC)."]}}